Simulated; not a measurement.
{"formula": "FePd4Au5", "space_group": "C2/m", "property": "magnetocrystalline anisotropy and orbital moments", "method": {"name": "r²SCAN with spin–orbit coupling, in the projected form, by second variation, summed by tetrahedra", "program": "dft", "known_error": "On 20 ferromagnetic metals in our tests, given their measured structures and orders, it had the measured easy direction for 16 and the anisotropy constant within a factor of two for 10, but another order can reverse its sign. r²SCAN has no unique form for spins that can tilt. On 60 random magnets with small cells, in the DFT code but with smearing, older PAW data and coarser k-meshes, the spin–orbit part in its multicollinear form, which we trust less, differed from the projected form's by a median of 21%, and had the other sign for 6. In the projected form, second variation came within 10% of self-consistent runs for 56 of the 58 of those that had both."}, "notes": ["The anisotropy field is 2K/M, the magnetic hardness is √(K/μ₀M²), and the bound on the energy product is for a coercivity as large as that field.", "With so heavy an element, second variation can be a third off a self-consistent result.", "The anisotropy is for 0 K, and includes the dipolar energy. We haven't tested the orbital moments against measurements.", "An element's sites are numbered as they come in the structure.", "The remaining notes are on the crystal's structure and ground state.", "r²SCAN puts the magnetic metals Cr, Fe and Co too low in energy beside many of their compounds, so one that has been made can seem unstable, most of all where that element is among its competing phases.", "r²SCAN can give a metal moments that are too large, or that the real one lacks, and can choose the wrong order."], "values": {"anisotropy_constant_MJ_per_m3": 0.73, "anisotropy_energy_meV_per_magnetic_atom": 0.73, "easy_axis": "[1 0 −0.09]", "hard_axis": "[0.18 0 1]", "direction_is_clear_of_the_k_point_error": true, "anisotropy_field_T": 6.3, "magnetic_hardness_parameter": 3.3, "bound_on_the_energy_product_kJ_per_m3": 17, "spin_magnetisation_T": 0.29, "orbital_moments_μB": {"spins along [1 0 −0.09]": {"Fe": 0.052, "Pd1": 0.008, "Pd2": 0.022, "Au3": 0.014}, "spins along b": {"Fe": 0.036, "Pd1": 0.011, "Pd2": 0.021, "Au3": 0.02}}}, "structure": {"cell": {"a": 14.689, "b": 2.839, "c": 8.011, "beta": 106.57}, "sites": [["Fe", "2a", 0, 0, 0], ["Pd", "4i", 0.1982, 0, 0.0993], ["Pd", "4i", 0.4038, 0, 0.7173], ["Au", "2c", 0, 0, 0.5], ["Au", "4i", 0.201, 0, 0.6011], ["Au", "4i", 0.4011, 0, 0.1882]], "relaxed_in": "r²SCAN", "starting_structure": "a calculated one from the Alexandria database"}, "ground_state": {"method": "r²SCAN", "program": "dft", "energy_above_hull_meV_per_atom": 52, "magnetic_order": "ferromagnetic"}, "notes_on_the_results": {"notes": ["Spin–orbit coupling is added to the collinear state by second variation. In r²SCAN the spin moments within atomic spheres are Fe 3.50, Pd1 0.10, Pd2 0.18, Au3 0.03 μB.", "The easiest direction is [1 0 −0.09]. Spins along b cost 0.73 meV per magnetic atom more, and along [0.18 0 1], the hardest, 1.35. The barrier between the first two is K = 0.73 MJ/m³, to within about 0.11 from the k-points and how they are summed.", "In meV per magnetic atom, the energy along b less that along [1 0 −0.09] is made of +0.60 from spin–orbit coupling in second variation with smearing, +0.22 from removing the smearing and −0.08 from the dipolar fields between the atoms (without a sample's shape). Half the change in each element's spin–orbit energy is Fe +0.08, Pd −0.40, Au +0.75. That splits what two elements cause together equally between them, and would add up to the first part if second order were exact.", "Orbital moments are means over a site's atoms, projected on orthogonalised (Löwdin) atomic orbitals, in second variation, and positive where parallel to the atom's spin.", "The dipolar part is summed over the spin density of the run without spin–orbit coupling. It leaves out each atom's field on itself, taking an atom to be all the points that lie nearest to it.", "In its projected form, r²SCAN sees the spin density only along the direction that is being tested, so a tilt of the spins away from that direction has no exchange field.", "The finest k-mesh has 10,125 points. The directions' energies are summed on it by tetrahedra, which have no smearing but converge more slowly with the k-mesh. The density, the spin and orbital moments and the elements' shares have a Gaussian smearing of 0.1 eV. The PAW data and the cutoff, of 561 eV, are the defaults of the DFT code."]}, "run_times": {"this_property": ["r²SCAN single point (10 atoms, 375 k-points, spin-polarised): 80 s on 8 vCPUs (Intel Xeon).", "NumPy and SciPy, dipolar sum over the spin density: 6 s on 8 vCPUs (Intel Xeon).", "r²SCAN single point with force-theorem magnetic anisotropy, continued from the converged state, 2 runs (10 atoms, 375 k-points, spin-polarised): 13 min (3,000-point k-mesh for the non-self-consistent bands) and 34 min (10,125-point k-mesh for the non-self-consistent bands) on 8 vCPUs (Intel Xeon).", "Together these used 6.4 vCPU-hours."]}}